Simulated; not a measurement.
{"formula": "MnGa2SeS3", "space_group": "P1", "property": "Bader charges", "method": {"name": "r²SCAN, with Bader's analysis of the density", "program": "our DFT code", "known_error": "In our tests on over 100 crystals, our DFT code's and VASP's mean charges of an element differed by 0.01 e in the median, and by about 0.3 e at most, in perchlorates, where our DFT code's match a calculation with all the electrons."}, "notes": ["A Bader charge is not an oxidation state: in a salt it's usually smaller, and in an alloy it also counts how the atoms share the space.", "Our own script averages the atoms' charges, and gives any maximum of the density on a bond between two like atoms of a non-metal or metalloid to those atoms.", "The remaining notes are on the crystal's structure and ground state.", "r²SCAN can choose the wrong magnetic order, or give one to a crystal that really has none."], "caution": "The crystal's structure or ground state is in some doubt; see the notes after the results.", "values": {"mean_charges_e": {"Mn": 1.21, "Ga": 1.26, "Se": -0.81, "S": -0.97}, "mean_basin_volumes_Å3": {"Mn": 14.5, "Ga": 13.0, "Se": 31.8, "S": 28.8}}, "structure": {"cell": {"a": 5.486, "b": 5.558, "c": 6.459, "alpha": 114.55, "beta": 114.6, "gamma": 90.58}, "sites": [["Mn", "1a", 0, 0, 0], ["Ga", "1a", 0.2323, 0.7448, 0.4866], ["Ga", "1a", 0.4854, 0.5056, 0.9913], ["Se", "1a", 0.6044, 0.1344, 0.7164], ["S", "1a", 0.1189, 0.6152, 0.7336], ["S", "1a", 0.3742, 0.3959, 0.2507], ["S", "1a", 0.8583, 0.8654, 0.2509]], "relaxed_in": "r²SCAN", "starting_structure": "a calculated one from the Open Quantum Materials Database"}, "ground_state": {"method": "r²SCAN", "program": "our DFT code", "energy_above_hull_meV_per_atom": 3, "magnetic_order": "antiferromagnetic"}, "notes_on_the_results": {"notes": ["The remaining notes are on the crystal's structure and ground state.", "Without a U, the gap in r²SCAN of a compound with moments on an open d shell can be several times too narrow."]}, "run_times": {"this_property": ["Our DFT code, r²SCAN single point with Bader charges (14 atoms, 144 k-points, spin-polarised): 41 s on 16 vCPUs (AMD EPYC)."]}}